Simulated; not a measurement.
{"formula": "Sc4MgSb5", "space_group": "Immm", "property": "Mössbauer parameters", "of": {"nucleus": "121Sb"}, "method": {"name": "r²SCAN+rVV10", "program": "dft", "known_error": "In our tests its isomer shifts missed 16 measured ones by 0.5 mm/s on average, and its quadrupole couplings missed 83 measured ones of various elements, three of them Sb's, by 10% in the median."}, "notes": ["The parameters are for atoms at rest. Velocities are for the γ ray of 37.13 keV. The coupling is eQVzz, for the ground level's tabulated quadrupole moment Q of −543 mb (Stone, IAEA, INDC(NDS)-0833, 2021). A site's number counts its element's sites in the structure's order.", "The isomer shift is against InSb, from the density at the nucleus by a straight line that is fitted to the measured shifts of 16 sites. In our tests that line put InSb itself at +0.47 mm/s, and not at zero. How well it ranks similar crystals hasn't been tested.", "Spin–orbit coupling is left out, which can move the gradients at and beside Sb. In our tests it moved some heavy elements' by next to nothing, and Bi's in Bi₂Se₃ by over half."], "caution": "Some of these results are doubtful; see the notes after them.", "values": {"sites": {"Sb1": {"isomer_shift_mm_per_s": 1.0, "quadrupole_coupling_mm_per_s": -2.61, "Vzz_1e21_V_per_m2": 5.95, "asymmetry": 0.18, "Vzz_axis": "along b (towards a neighbouring Mg)"}, "Sb2": {"isomer_shift_mm_per_s": 0.94, "quadrupole_coupling_mm_per_s": 0.95, "Vzz_1e21_V_per_m2": -2.17, "asymmetry": 0.39, "Vzz_axis": "along b (towards a neighbouring Sc)"}, "Sb3": {"isomer_shift_mm_per_s": 1.1, "quadrupole_coupling_mm_per_s": -0.81, "Vzz_1e21_V_per_m2": 1.84, "asymmetry": 0.69, "Vzz_axis": "along c"}}, "mean_isomer_shift_mm_per_s": 1.02}, "structure": {"cell": {"a": 4.146, "b": 5.863, "c": 20.89}, "sites": [["Sc", "4i", 0, 0, 0.2004], ["Sc", "4i", 0, 0, 0.4011], ["Mg", "2a", 0, 0, 0], ["Sb", "2d", 0.5, 0, 0.5], ["Sb", "4j", 0.5, 0, 0.1028], ["Sb", "4j", 0.5, 0, 0.3004]], "relaxed_in": "r²SCAN+rVV10", "starting_structure": "a calculated one from the Alexandria database"}, "ground_state": {"method": "r²SCAN+rVV10", "program": "dft", "energy_above_hull_meV_per_atom": 59, "magnetic_order": "none"}, "notes_on_the_results": {"notes": ["At Sb1, a coarser mesh of k-points changes the quadrupole coupling by 0.17 mm/s.", "By Löwdin's projections, Sb1's valence shell holds 1.68 s and 4.24 p electrons, of which the p orbital along the axis of Vzz holds 1.46 electrons, and the two across it 1.39 each on average; Sb2's valence shell holds 1.68 s and 4.23 p electrons, of which the p orbital along the axis of Vzz holds 1.39 electrons, and the two across it 1.42 each on average; Sb3's valence shell holds 1.62 s and 4.06 p electrons, of which the p orbital along the axis of Vzz holds 1.34 electrons, and the two across it 1.36 each on average. These counts move charge from anions to cations, so they compare only between sites with like neighbours, and to about 0.03 electron. In our tests an imbalance of under 0.2 electron followed the gradient poorly. In a few test crystals an s electron was worth about −19 mm/s of shift, and a p electron +1."]}, "run_times": {"this_property": ["r²SCAN+rVV10 single point with electric field gradients, 2 runs (10 atoms): 28 s (675 k-points) and 55 s (1,620 k-points) on 16 vCPUs (Intel Xeon).", "r²SCAN+rVV10 single point (10 atoms, 392 k-points): 29 s on 16 vCPUs (Intel Xeon).", "Together these used 30 vCPU-minutes."]}}